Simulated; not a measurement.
{"step": "N2O* → N2* + O*", "covered_by": "acac*, 4 in the cell, or 2.3 a nm²", "abbreviations": {"acac": "acetylacetonate, C5H7O2"}, "face": "Mo(110)", "about": "Part of a network of reactions for the thermal atomic layer deposition of Mo on itself. The slab was cut from the crystal at rev-vdW-DF2's lattice (a = 3.149 Å), and is 6.7 Å thick, with its lowest 50% of atoms held. In rev-vdW-DF2's tests of this slab with Cl, CO and an adatom, a finer k-mesh than the energies' moved an energy of adsorption by up to 0.03 eV (1.5%), a wider cell (where the site was the same) by 0.02 eV (0.8%), and more held layers by 0.02 eV (0.9%), where the percentages are of those energies' mean size. ", "method": "Plane-wave PAW DFT in our DFT code. rev-vdW-DF2 made the structures and vibrations, from starts that learned potentials proposed, and r²SCAN+rVV10, optB88-vdW and RPBE are single points on those structures. optB88-vdW is close kin to rev-vdW-DF2, so their agreement shows little. RPBE has no dispersion, so it binds large fragments too weakly, to the slab and to each other. A star marks what is adsorbed. Energies are electronic, with no zero-point energy unless they say so. PET-MAD ran with D3 dispersion. The slab is Mo100, with its lowest 50 atoms held, in a cell of 1.75 nm² by 25 Å, with a dipole correction. Its k-mesh is 2×2 shifted for structures and 3×3 for energies, which are extrapolated from a Gaussian smearing of 0.2 eV. Each energy had a search for lower electronic states. rev-vdW-DF2's also tested for a magnet, and the other methods have spin only where it found one. In a bond or a structure the slab's atoms are marked (s) and the layer's (l), and z is from the slab's highest atom under the layer alone. Atoms count as bonded within 1.22 times the sum of their covalent radii plus 0.1 Å, and hollows of different stacking aren't told apart. Wavenumbers are with the slab held still, so by the reduced mass the stretch of a bond to one of its atoms is too low, by up to about half where that atom is much the lighter. The layer is held still too, so the stretch of a heavy atom's bond to one of its light atoms can be several times too low. The layer's copies are spectators, and whatever the equation names is added to them. Every structure has that same count, which stay whole on the slab but are arranged anew, and its energy is taken against the layer alone, as its own search arranged it, which needn't be the lowest way. What is added can squeeze the spectators into the rest of a small cell, which can cost more than on a wide face at this coverage. Only a metal atom that is added, bare or in a complex, may bond to spectators, and not if one of its ligands is their like. Any other bond to one counts as another species, and so as another step. Whether such a layer would form, or last at a process's temperature, isn't tested here. Each reactant and product is at its lowest found, in a cell of its own with the whole layer. But N2O* was sought by landing the free molecule, so a lower form may lie behind a barrier. A path may pass through such a form, and the values still count from the given one.", "the_layer_alone_in_rev-vdW-DF2": {"copies_by_their_bonds": {"C to 1 Mo (×2); C to 2 Mo; O to 2 Mo (×2)": 3, "C to 2 Mo (×3); O to 2 Mo; O to 3 Mo": 1}}, "search": "The learned potential PET-MAD began 18 scans and 40 guesses with the bonds half made, tried tops in 112 further arrangements of the spectators, and refined the lowest. DFT tried 3 of its lowest paths, and a lower one may exist. Moves between sites, of the spectators too, are taken to be faster than the step.", "known_errors": ["Against 15 barriers of small molecules on Ru, Rh, Ir and NiAl, derived from measurements (three are those of functionals that match molecular beams, one of them RPBE), the mean absolute error was 0.41 eV (46% of the mean size) in rev-vdW-DF2, 0.50 (55%) in r²SCAN+rVV10, 0.35 (39%) in optB88-vdW and 0.16 (18%) in RPBE. On average rev-vdW-DF2 put the 7 from the gas 0.56 eV (77%) too low, the 5 splittings on the surface 0.29 eV (31%) too low and the 3 recombinations 0.28 eV (22%) too high. In rev-vdW-DF2, 29 differences between them of over 0.2 eV (0.87 on average) were 58% off, and 86% had the right sign. So rev-vdW-DF2 missed our pass mark (0.2 eV and 25%, with differences under 50% off and 85% right in sign). RPBE met it. Trends between faces are barely tested. No measured case had a halogen, a precursor or a large ligand, or was on Mo or a silicide.", "That check is of clean faces. Among spectators only two values were checked, water's binding among O on Ru and CO's barrier to burning among O on Rh (with 0.44 of a layer, against the measured 0.5), and the mean absolute error was 0.18 eV (20% of the mean size) in rev-vdW-DF2, 0.33 (37%) in r²SCAN+rVV10, 0.18 (21%) in optB88-vdW and 0.27 (30%) in RPBE. These are too few for a pass.", "A lower arrangement may exist. A fragment that is no step's reactant has seldom had such a start.", "Of 161 random states and tops on covered faces, a search twice as long from another seed found one lower by over 0.1 eV for 29 (18%), by 1.12 eV at most, and only a higher one for 25. It found one for 1 of the 2 that had none.", "In 14 random cases with no spin in the narrower cells, VASP's r²SCAN+rVV10 gave the saddles' heights over their two ends within 0.008 eV of this program's on average (1.0% of their mean size), and 0.04 eV at worst."], "outcome": "The top is a saddle that was converged on DFT's forces, with a negative curvature along its mode. DFT relaxations from its two sides gave the structures before and after it. Those could stop at 0.05 eV/Å, so either may be a shelf and no true minimum.", "top_above_the_reactants_eV": {"covered": {"rev-vdW-DF2": 0.03, "r²SCAN+rVV10": 0.05, "optB88-vdW": 0.0, "RPBE": 0.03, "range": "0.05 eV, of values near zero (0.05 eV without RPBE)"}}, "top_above_the_free_molecule_eV": {"covered": {"rev-vdW-DF2": -2.8, "r²SCAN+rVV10": -3.03, "optB88-vdW": -2.92, "RPBE": -1.49, "range": "1.54 eV, 60% of their mean size (0.23 eV without RPBE)", "signs": "agree"}}, "top_above_the_products_eV": {"covered": {"rev-vdW-DF2": 2.96, "r²SCAN+rVV10": 3.39, "optB88-vdW": 2.7, "RPBE": 2.79, "range": "0.69 eV, 23% of their mean size (0.69 eV without RPBE)"}}, "reaction_energy_eV": {"covered": {"rev-vdW-DF2": -2.93, "r²SCAN+rVV10": -3.34, "optB88-vdW": -2.69, "RPBE": -2.76, "range": "0.65 eV, 22% of their mean size (0.65 eV without RPBE)", "signs": "agree"}}, "entrance": "PET-MAD pressed the molecule through the layer onto the slab and lifted it off in several ways, and DFT relaxed only the highest point of the lowest one or two, with the height of its centre held and springs that keep its bonds from stretching far, which can raise it. A point whose layer then moved by over 0.8 Å is passed over, so the easiest way in may be lower. It lay 5.5 Å from the slab, and at -0.10 eV against the free molecule in rev-vdW-DF2. So no clear barrier over the gas was seen, but the potential may hide one further in. The layer moved by up to 0.4 Å in that relaxation, so a point further in may lie higher.", "rates": {"about": "By transition-state theory, at kT/h over the highest in free energy of the top and the two sides, with no tunnelling, diffusion or count of equivalent paths. Where two fragments meet, a constant is per site, and is to be multiplied by both coverages. The adsorbate's atoms vibrate harmonically on a rigid slab, with imaginary modes and those under 50 cm⁻¹ raised to that, which understates the entropy of what is loosely bound. They leave out the layer's own vibrations and the entropy of its arrangements.", "°C": [200, 300, 400], "forward": {"rev-vdW-DF2_zero_point_change_to_the_top_eV": -0.03, "rev-vdW-DF2_prefactor_over_the_top_at_300_°C_per_s": "8.5e+12", "log10_rate_constant_per_s": {"rev-vdW-DF2": [12.9, 12.9, 13.0], "r²SCAN+rVV10": [12.6, 12.7, 12.8], "optB88-vdW": [13.0, 13.1, 13.1], "RPBE": [12.9, 12.9, 13.0], "range": [0.4, 0.4, 0.3], "range_without_RPBE": [0.4, 0.4, 0.3]}}, "backward": {"rev-vdW-DF2_zero_point_change_to_the_top_eV": 0.0, "rev-vdW-DF2_prefactor_over_the_top_at_300_°C_per_s": "6.2e+12", "log10_rate_constant_per_s": {"rev-vdW-DF2": [-18.7, -13.2, -9.3], "r²SCAN+rVV10": [-23.3, -17.0, -12.6], "optB88-vdW": [-16.0, -10.9, -7.4], "RPBE": [-16.9, -11.7, -8.1], "range": [7.3, 6.1, 5.2], "range_without_RPBE": [7.3, 6.1, 5.2]}}, "from_the_gas": {"about": "Of an ideal gas that is trapped at every collision, and then either leaves or takes this step, on 15 sites a nm². It assumes a free way to where the path begins, which may be a ready hole in the layer, so the real chance may be orders of magnitude lower.", "collisions_per_site_and_s_at_10_Pa": [12000.0, 11000.0, 10000.0], "log10_chance_per_collision_if_the_way_in_is_free": {"rev-vdW-DF2": [0.0, 0.0, 0.0], "r²SCAN+rVV10": [0.0, 0.0, 0.0], "optB88-vdW": [0.0, 0.0, 0.0], "RPBE": [0.0, 0.0, 0.0], "range": [0.0, 0.0, 0.0], "range_without_RPBE": [0.0, 0.0, 0.0]}}}, "in_rev-vdW-DF2": {"apart": {"N2O*": "N to 3 Mo; N to 1 Mo; O to 1 Mo", "N2*": "N to 3 Mo (×2)", "O*": "O to 3 Mo"}, "along_the_path": {"before": {"eV_against_the_top_on_the_structures_mesh": -0.03, "parting_N2–O3_Å": 1.48, "bonded": "N to 3 Mo; N to 1 Mo; O to 1 Mo"}, "top": {"eV_against_the_top_on_the_structures_mesh": 0.0, "parting_N2–O3_Å": 1.66, "bonded": "N to 3 Mo; N to 1 Mo; O to 1 Mo"}, "after": {"eV_against_the_top_on_the_structures_mesh": -1.44, "parting_N2–O3_Å": 3.36, "bonded": "N to 3 Mo; N to 2 Mo; O to 1 Mo"}}, "at_the_top": {"bonds_to_the_slab_Å": {"N1–Mo(s)": [2.07, 2.12, 2.17], "N2–Mo(s)": [2.2], "O3–Mo(s)": [1.9]}, "own_bonds_Å": {"N1–N2": 1.31, "N2–O3": 1.66}, "bader_charge_e": -1.7, "bader_charges_e": {"N1": -0.78, "N2": -0.17, "O3": -0.74}, "work_function_eV": {"the_layer_alone": 3.74, "with_it": 3.84}, "wavenumbers_cm-1": "340i 146 219 303 399 454 532 621 1085", "to_the_nearest_spectators_Å": ["O3–H(l) 2.54", "O3–H(l) 2.63", "N1–O(l) 2.93"], "structure_Å": "N1 0.00 0.00 1.25; N2 1.07 0.28 1.96; O3 1.93 -1.13 1.92; Mo(s) 1.36 1.03 -0.09; Mo(s) -0.41 -1.51 -0.10; Mo(s) -1.38 1.10 0.08; Mo(s) 2.39 -1.53 0.12; H(l) 1.61 -3.40 3.02; H(l) 3.68 0.20 3.37; O(l) -2.70 1.05 1.68"}}, "notes": ["On the clean face's lowest proposed path DFT found no saddle, as it only falls towards the products, so there is no top to compare.", "Some of the clean face's values are from a cell of another width."], "doubts": ["Some of these results are doubtful; see the notes after them."], "notes_on_the_results": {"doubts": ["In rev-vdW-DF2 3 of 5 starts of N2O* didn't stay as they were. The lowest of those became N2* + O*, 2.20 eV below the given state, which may be short-lived.", "On PET-MAD 10 of 56 starts of N2O* broke up, so it may split where it reaches the slab, as most of those starts put it in a ready hole in the layer. Its state is only the lowest that stayed whole."]}, "run_times": ["a search for a fragment's layers with the learned potential PET-MAD (212 atoms): 4,289 s on 16 vCPUs (AMD EPYC).", "anneals by molecular dynamics, and relaxations with a learned potential, and not DFT (156 atoms): 136 s on one shared H100.", "relaxations with a learned potential, and not DFT (156 atoms): 3 s on one shared H100.", "rev-vdW-DF2 relaxation of a slab in our DFT code, 5 runs (156 atoms): 498 to 1,120 s each on 16 vCPUs (AMD EPYC, Intel Xeon).", "a run of our DFT code that needed more memory, 3 runs (156 to 159 atoms): 304 to 818 s each on 16 vCPUs (AMD EPYC, Intel Xeon).", "rev-vdW-DF2 single point on a slab in our DFT code, with a search for lower electronic states, 3 runs (156 to 159 atoms): 329 to 485 s each on 32 vCPUs (AMD EPYC).", "a search for a fragment's poses with the learned potential PET-MAD (103 atoms): 1,418 s on 16 vCPUs (Intel Xeon).", "a search for a step's saddles with the learned potential PET-MAD, 2 runs (103 to 159 atoms): 2,332 to 2,457 s each on 16 vCPUs (AMD EPYC).", "a search for a fragment's poses among spectators with the learned potential PET-MAD (159 atoms): 1,578 s on 16 vCPUs (AMD EPYC).", "rev-vdW-DF2 search for a saddle and its ends in our DFT code, with the learned potential PET-MAD choosing the steps (159 atoms): 3,388 s on 16 vCPUs (AMD EPYC).", "r²SCAN+rVV10 single point on a slab in our DFT code, with a search for lower electronic states, 2 runs (156 to 159 atoms): 368 to 420 s each on 16 vCPUs (AMD EPYC).", "optB88-vdW single point on a slab in our DFT code, with a search for lower electronic states, 2 runs (156 to 159 atoms): 179 to 305 s each on 16 vCPUs (AMD EPYC, Intel Xeon).", "RPBE single point on a slab in our DFT code, with a search for lower electronic states, 2 runs (156 to 159 atoms): 96 to 149 s each on 16 vCPUs (AMD EPYC).", "rev-vdW-DF2 single point on a slab in our DFT code, with a search for lower electronic states (156 atoms): 78 s on 16 vCPUs (AMD EPYC).", "rev-vdW-DF2 force constants of an adsorbate by finite differences in our DFT code (159 atoms): 758 s on 16 vCPUs (Intel Xeon)."]}